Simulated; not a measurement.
{"formula": "TiTa2Ir3", "space_group": "Cmmm", "property": "electric field gradients and quadrupole couplings", "method": {"name": "r²SCAN", "program": "our DFT code", "known_error": "In our tests on 74 crystals, 83 quadrupole couplings of various elements lay typically 10% from the measured ones, and within 25% four times in five, though small ones can be far off."}, "notes": ["The gradients are for atoms at rest. Vzz is the tensor's principal value of largest size. A coupling is the size of eQVzz/h, for the isotope's tabulated quadrupole moment Q (Stone, IAEA, INDC(NDS)-0833, 2021). A site's number counts its element's sites in the structure's order. The gradients are calculated with harder PAW data than usual, which can change the gradients at elements other than Ir by about a tenth.", "Spin–orbit coupling is left out, which can move the gradients at and beside Ta and Ir. In our tests it moved some heavy elements' by next to nothing, and Bi's in Bi₂Se₃ by over half."], "caution": "Some of these results are doubtful; see the notes after them.", "structure": {"cell": {"a": 4.095, "b": 12.273, "c": 7.422}, "sites": [["Ti", "4i", 0, 0.3304, 0], ["Ta", "2a", 0, 0, 0], ["Ta", "2d", 0, 0, 0.5], ["Ta", "4j", 0, 0.3339, 0.5], ["Ir", "4l", 0, 0.5, 0.2375], ["Ir", "8n", 0, 0.167, 0.2379]], "relaxed_in": "r²SCAN", "starting_structure": "a calculated one from the Alexandria database"}, "values": {"sites": {"Ti": {"Vzz_1e21_V_per_m2": 0.75, "asymmetry": 0.17, "isotope": "49Ti", "quadrupole_coupling_size_MHz": 4.46, "highest_NQR_line_MHz": 0.953}, "Ta1": {"Vzz_1e21_V_per_m2": 3.21, "asymmetry": 0.39, "isotope": "181Ta", "quadrupole_coupling_size_MHz": 246, "highest_NQR_line_MHz": 51.9}, "Ta2": {"Vzz_1e21_V_per_m2": 3.18, "asymmetry": 0.01, "isotope": "181Ta", "quadrupole_coupling_size_MHz": 244, "highest_NQR_line_MHz": 52.2}, "Ta3": {"Vzz_1e21_V_per_m2": 2.14, "asymmetry": 0.01, "isotope": "181Ta", "quadrupole_coupling_size_MHz": 164, "highest_NQR_line_MHz": 35.2}}}, "ground_state": {"method": "r²SCAN", "program": "our DFT code", "energy_above_hull_meV_per_atom": 26, "magnetic_order": "none"}, "notes_on_the_results": {"notes": ["At Ir1, a coarser mesh of k-points changes the gradient by 15%.", "At Ir2, a coarser mesh of k-points changes the gradient by 9%.", "By Löwdin's projections, Ir1's d orbitals hold 7.93 electrons, and dxy + dx²−y² − (dxz + dyz)/2 − dz² is −0.03, with z along the axis of Vzz; Ir2's d orbitals hold 7.94 electrons, and dxy + dx²−y² − (dxz + dyz)/2 − dz² is −0.04, with z along the axis of Vzz. These counts move charge from anions to cations, so they compare only between sites with like neighbours, and to about 0.03 electron. A positive imbalance makes Vzz more positive, but uneven p orbitals, which aren't counted, often outweigh it.", "The gradient at Ir1 and Ir2 is less sure than the known error says. In our repeats of gradients over 0.3 × 10²¹ V/m² that passed our other checks, our DFT code's and VASP's sizes differed by over a quarter at 17 of 48 sites of Ni and 12 of 44 of Ir, against 4% of all others.", "At Ti, Ta1, Ta2 and Ta3, a coarser mesh of k-points may change the gradient by up to a quarter, or by 0.04 × 10²¹ V/m² where it is small.", "Where the asymmetry is near 1, Vzz's sign and axis say little."]}, "run_times": {"this_property": ["Our DFT code, r²SCAN single point with electric field gradients (12 atoms, 1,120 k-points, 800 eV cutoff): 81 s on 16 vCPUs (AMD EPYC).", "Our DFT code, r²SCAN single point with electric field gradients (12 atoms, 480 k-points, 800 eV cutoff): 2.8 min on 4 vCPUs (AMD EPYC).", "Our DFT code, r²SCAN single point (12 atoms, 480 k-points): 51 s on 4 vCPUs (AMD EPYC).", "Together these used 36 vCPU-minutes."]}}